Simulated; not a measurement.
{"series": "P in the voids of amorphous equal alloys of Ru", "what_changes": "the other metal", "about": "These values are gathered from the members' own records, and the series may have further members that aren't given here. A pair of members is compared in the methods that have both. The methods disagree on it if two put it in opposite orders, each by more than any stated margin, and it's otherwise too close to tell if one is within that margin. Signs are counted likewise. A percentage is null where the mean size is within the margin. Agreement between methods doesn't show that they're right.", "quantities": [{"quantity": "the mean solution energy of an extra atom that was put into a void, against its element, in eV", "methods_and_checks": ["Plane-wave PAW DFT, on paths that a learned potential proposed, in cells of 100 to 120 atoms that learned potentials quenched. The other methods are single points on them, and PBEsol's and RPBE's are scaled to their own volumes. This missed its check. In 16 scored cases in glasses of metals alone, the main method's mean barrier was on average 48% from the measured activation energy of diffusion (Hahn et al., 1987; Dörner and Mehrer, 1991; Sharma et al., 1994; Faupel et al., 2003; Rigoni et al., 2024), and too low in all, where our mark was 20%. So these single hops' barriers and rates shouldn't be taken for those of long-range diffusion. Changes between guests in one glass were off by a mean of 0.18 eV, or 65% of their measured size, and 8 of the 8 over 0.3 eV had the right sign. Ag's mean barrier in CuZr was 32% over a doubtful measurement that we had set aside beforehand. No solution energy was checked. Sites differ, so in nitrides and carbides a case's mean solution energy has a standard error of about 0.24 eV (34% of its typical size), and its mean barrier one of 0.23 eV (18%). In other hosts those are 0.16 eV (26%) and 0.18 eV (16%)."], "members": [{"member": "amorphous Ru₅₀Ti₅₀", "note": "In 2 of 6 places it took a host atom's site. Its record has doubts on 3 of 6 places.", "r²SCAN": -2.1, "PBEsol": -2.22, "RPBE": -1.87}, {"member": "amorphous Ru₅₀Zr₅₀", "r²SCAN": -2.02, "PBEsol": -2.05, "RPBE": -1.76}, {"member": "amorphous Ru₅₀Ta₅₀", "r²SCAN": -1.73, "PBEsol": -1.85, "RPBE": -1.54}], "agreement": {"margin": 0.05, "all methods": {"on_each_member's_sign": {"agree": 3, "disagree": 0}, "on_each_pair's_order": {"agree": 3, "disagree": 0}}, "PBEsol against r²SCAN": {"on_each_member's_sign": {"agree": 3, "disagree": 0}, "on_each_pair's_order": {"agree": 3, "disagree": 0}, "mean_difference": -0.09, "mean_absolute_difference_as_percent_of_the_mean_size": 4.6, "mean_absolute_difference_in_changes_between_members_as_percent_of_their_mean_size": 24.3}, "RPBE against r²SCAN": {"on_each_member's_sign": {"agree": 3, "disagree": 0}, "on_each_pair's_order": {"agree": 3, "disagree": 0}, "mean_difference": 0.227, "mean_absolute_difference_as_percent_of_the_mean_size": 11.6, "mean_absolute_difference_in_changes_between_members_as_percent_of_their_mean_size": 18.9}}}, {"quantity": "the mean barrier of the lowest single hop that was found from where it came to rest, in eV", "methods_and_checks": ["Plane-wave PAW DFT, on paths that a learned potential proposed, in cells of 100 to 120 atoms that learned potentials quenched. The other methods are single points on them, and PBEsol's and RPBE's are scaled to their own volumes. This missed its check. In 16 scored cases in glasses of metals alone, the main method's mean barrier was on average 48% from the measured activation energy of diffusion (Hahn et al., 1987; Dörner and Mehrer, 1991; Sharma et al., 1994; Faupel et al., 2003; Rigoni et al., 2024), and too low in all, where our mark was 20%. So these single hops' barriers and rates shouldn't be taken for those of long-range diffusion. Changes between guests in one glass were off by a mean of 0.18 eV, or 65% of their measured size, and 8 of the 8 over 0.3 eV had the right sign. Ag's mean barrier in CuZr was 32% over a doubtful measurement that we had set aside beforehand. No solution energy was checked. Sites differ, so in nitrides and carbides a case's mean solution energy has a standard error of about 0.24 eV (34% of its typical size), and its mean barrier one of 0.23 eV (18%). In other hosts those are 0.16 eV (26%) and 0.18 eV (16%)."], "members": [{"member": "amorphous Ru₅₀Ti₅₀", "note": "In 2 of 6 places it took a host atom's site. Its record has doubts on 3 of 6 places.", "r²SCAN": 0.99, "PBEsol": 0.95, "RPBE": 0.89}, {"member": "amorphous Ru₅₀Zr₅₀", "r²SCAN": 0.75, "PBEsol": 0.75, "RPBE": 0.67}, {"member": "amorphous Ru₅₀Ta₅₀", "r²SCAN": 1.13, "PBEsol": 1.12, "RPBE": 1.04}], "agreement": {"margin": 0.05, "all methods": {"on_each_member's_sign": {"agree": 3, "disagree": 0}, "on_each_pair's_order": {"agree": 3, "disagree": 0}}, "PBEsol against r²SCAN": {"on_each_member's_sign": {"agree": 3, "disagree": 0}, "on_each_pair's_order": {"agree": 3, "disagree": 0}, "mean_difference": -0.0167, "mean_absolute_difference_as_percent_of_the_mean_size": 1.7, "mean_absolute_difference_in_changes_between_members_as_percent_of_their_mean_size": 10.5}, "RPBE against r²SCAN": {"on_each_member's_sign": {"agree": 3, "disagree": 0}, "on_each_pair's_order": {"agree": 3, "disagree": 0}, "mean_difference": -0.09, "mean_absolute_difference_as_percent_of_the_mean_size": 9.4, "mean_absolute_difference_in_changes_between_members_as_percent_of_their_mean_size": 5.3}}}, {"quantity": "the mean energy at that hop's top, against the guest's element, in eV", "methods_and_checks": ["Plane-wave PAW DFT, on paths that a learned potential proposed, in cells of 100 to 120 atoms that learned potentials quenched. The other methods are single points on them, and PBEsol's and RPBE's are scaled to their own volumes. This missed its check. In 16 scored cases in glasses of metals alone, the main method's mean barrier was on average 48% from the measured activation energy of diffusion (Hahn et al., 1987; Dörner and Mehrer, 1991; Sharma et al., 1994; Faupel et al., 2003; Rigoni et al., 2024), and too low in all, where our mark was 20%. So these single hops' barriers and rates shouldn't be taken for those of long-range diffusion. Changes between guests in one glass were off by a mean of 0.18 eV, or 65% of their measured size, and 8 of the 8 over 0.3 eV had the right sign. Ag's mean barrier in CuZr was 32% over a doubtful measurement that we had set aside beforehand. No solution energy was checked. Sites differ, so in nitrides and carbides a case's mean solution energy has a standard error of about 0.24 eV (34% of its typical size), and its mean barrier one of 0.23 eV (18%). In other hosts those are 0.16 eV (26%) and 0.18 eV (16%)."], "members": [{"member": "amorphous Ru₅₀Ti₅₀", "note": "In 2 of 6 places it took a host atom's site. Its record has doubts on 3 of 6 places.", "r²SCAN": -1.11, "PBEsol": -1.27, "RPBE": -0.98}, {"member": "amorphous Ru₅₀Zr₅₀", "r²SCAN": -1.27, "PBEsol": -1.3, "RPBE": -1.09}, {"member": "amorphous Ru₅₀Ta₅₀", "r²SCAN": -0.59, "PBEsol": -0.73, "RPBE": -0.5}], "agreement": {"margin": 0.05, "all methods": {"on_each_member's_sign": {"agree": 3, "disagree": 0}, "on_each_pair's_order": {"agree": 2, "disagree": 0, "too_close_to_tell": 1}}, "PBEsol against r²SCAN": {"on_each_member's_sign": {"agree": 3, "disagree": 0}, "on_each_pair's_order": {"agree": 2, "disagree": 0, "too_close_to_tell": 1}, "mean_difference": -0.11, "mean_absolute_difference_as_percent_of_the_mean_size": 11.1, "mean_absolute_difference_in_changes_between_members_as_percent_of_their_mean_size": 19.1}, "RPBE against r²SCAN": {"on_each_member's_sign": {"agree": 3, "disagree": 0}, "on_each_pair's_order": {"agree": 3, "disagree": 0}, "mean_difference": 0.133, "mean_absolute_difference_as_percent_of_the_mean_size": 13.5, "mean_absolute_difference_in_changes_between_members_as_percent_of_their_mean_size": 13.2}}}]}